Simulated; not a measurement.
{"material": "amorphous Si₅₅Ge₄₅ oxide", "nominal_atomic_percent": {"Ge": 15.0, "O": 66.67, "Si": 18.33}, "how_its_cells_were_made": "The learned potential PET-MAD-S 1.6 cooled 6 melts of about 100 atoms (starting temperature 3700 to 4300 K) at 82 to 94 K/ps, with its pressure corrected to DFT's, to 45% of their starting temperature, and then to 300 K in a few ps. VASP, in r²SCAN+rVV10 without spin, then relaxed each glass's atoms and volume at 0 K. Springs kept the hot anions from pairing. So fast a quench leaves more disorder than a real glass has, and the composition may really crystallise or unmix.", "cell": "Number 6 of 6. One cell's values scatter about the glass's.", "atoms_in_the_cell": {"Ge": 15, "O": 68, "Si": 19}, "structure": {"method": "A learned potential's quench, last relaxed in r²SCAN+rVV10 by our DFT code.", "cubic_cell_side_angstrom": 11.956, "positions_angstrom": {"Ge": [[8.71, 7.12, 2.72], [1.68, 4.03, 11.09], [7.24, 9.91, 8.84], [3.81, 7.93, 10.45], [7.96, 7.47, 7.32], [10.73, 10.55, 0.1], [4.33, 9.91, 4.24], [10.63, 0.99, 10.17], [11.25, 5.26, 0.1], [9.93, 8.23, 5.26], [8.61, 0.39, 3.9], [7.14, 9.92, 2.7], [10.13, 4.91, 6.78], [7.55, 11.11, 11.89], [0.55, 4.7, 4.89]], "O": [[8.89, 3.11, 1.14], [10.05, 1.25, 4.36], [4.18, 2.85, 9.53], [4.02, 9.66, 10.48], [3.63, 11.15, 8.3], [10.86, 0.34, 11.79], [2.76, 6.63, 1.98], [11.46, 10.07, 1.6], [7.68, 1.44, 2.88], [10.49, 5.24, 1.62], [1.15, 5.09, 9.79], [8.91, 6.02, 7.3], [7.34, 8.2, 2.69], [11.45, 9.76, 10.67], [4.19, 2.55, 0.19], [6.01, 10.27, 3.99], [7.86, 1.63, 7.39], [6.67, 2.5, 9.49], [5.77, 4.35, 11.05], [1.89, 4.94, 5.97], [11.91, 3.08, 4.67], [1.59, 7.48, 7.0], [11.44, 11.87, 9.05], [6.34, 6.92, 7.06], [2.13, 7.65, 10.11], [5.73, 9.61, 7.99], [0.64, 7.98, 2.82], [8.1, 5.55, 2.22], [0.94, 5.43, 3.37], [3.91, 6.28, 6.86], [8.05, 8.36, 8.85], [9.02, 10.18, 0.06], [8.93, 1.04, 9.76], [6.38, 2.97, 1.36], [9.35, 6.85, 4.34], [2.54, 7.09, 4.61], [5.75, 0.06, 6.96], [0.52, 9.62, 8.18], [2.01, 2.37, 10.74], [10.69, 9.28, 4.08], [4.09, 10.14, 5.94], [4.32, 7.28, 0.01], [11.11, 4.54, 8.17], [11.23, 5.64, 5.64], [8.42, 8.63, 6.07], [3.21, 9.53, 3.13], [1.73, 10.97, 10.1], [2.92, 5.1, 11.67], [11.21, 2.62, 9.99], [7.78, 0.0, 5.34], [4.76, 4.98, 1.43], [10.03, 7.92, 1.88], [10.99, 8.14, 6.62], [5.55, 4.8, 8.42], [9.66, 3.37, 6.08], [8.09, 11.03, 7.8], [8.93, 3.53, 8.92], [7.7, 0.87, 0.26], [3.85, 0.38, 10.64], [0.13, 6.73, 11.59], [6.49, 10.46, 1.17], [11.81, 7.21, 8.94], [10.17, 4.94, 10.72], [4.77, 7.19, 9.22], [6.86, 10.72, 10.34], [8.64, 10.82, 3.02], [9.57, 3.76, 3.56], [0.44, 3.96, 0.34]], "Si": [[0.31, 10.53, 9.48], [7.37, 0.19, 6.87], [10.29, 2.84, 4.67], [3.32, 11.0, 9.88], [9.22, 4.37, 2.12], [4.8, 10.74, 7.28], [0.26, 8.11, 7.65], [1.74, 6.85, 3.2], [3.67, 6.02, 0.82], [8.11, 2.15, 8.89], [7.68, 2.03, 1.38], [10.39, 3.93, 9.48], [11.22, 8.79, 2.59], [2.49, 6.45, 6.12], [5.12, 6.3, 7.92], [0.84, 6.68, 10.11], [5.27, 3.73, 0.52], [3.58, 1.96, 10.76], [5.57, 3.68, 9.58]]}}, "density": {"method": "The volume that VASP's r²SCAN+rVV10 gave after the learned potential's quench.", "known_error": "It was 4% from the measured density (root mean square) in 45 oxide glasses and dense films.", "caution": "Some of these results are doubtful; see the notes after them.", "g_per_cm3": 2.63, "notes_on_the_results": {"caution": ["In this cell, 12% of the volume lies over 2.2 Å from any atom, where silica's cells have under 10%. Such holes can put the density, the conductivity and the dielectric constants far under a dense film's."]}}, "thermal_conductivity": {"method": "Calculated by the harmonic theory of Allen and Feldman, in r²SCAN+rVV10 without spin, by our plane-wave PAW DFT code. That relaxed the cell's atoms again at its volume, to 0.003 eV/Å, and found its force constants by perturbation theory, at 500 eV and Γ. They were interpolated to 4×4×4 wavevectors, with the long-ranged forces of the Born charges. A mode's diffusivity sums its couplings to the others by the heat flux, and we gave that sum's delta function a Gaussian's standard deviation of 1.3 meV, which is four spacings of the lower half of the modes. The modes have Bose–Einstein statistics, and the structure is frozen at every temperature. Anharmonicity, the long free paths of sound waves, any electrons' heat and a film's interfaces are left out.", "known_error": "It usually reads low, and it failed its check on films. For about 55 bulk oxide glasses at room temperature, it gave a median 0.8 of the measured value, and 0.65 to 1.1 for eight in ten. About a quarter of those were measured as diffusivities, which we multiplied by our own heat capacities. For 19 oxide and nitride films the median was 0.8 too, but that range was 0.5 to 1.6, and it predicted the changes between one laboratory's films no better than assuming none. In–Zn and In–Ga–Zn oxides read 0.45 to 0.75, and no oxide of Hf or Zr could be checked. Other temperatures are nearly unchecked, and the cold values can be much lower still, as Si₃N₄'s was at 100 K.", "at_300_k_w_per_m_k": 0.609, "along_x_y_and_z_at_300_k_w_per_m_k": [0.565, 0.605, 0.658], "by_temperature_w_per_m_k": {"100 K": 0.368, "150 K": 0.47, "200 K": 0.534, "250 K": 0.577, "300 K": 0.609, "400 K": 0.654, "500 K": 0.683, "600 K": 0.702}}, "dielectric_response": {"method": "Perturbation theory in r²SCAN+rVV10 by our DFT code, on a shifted 2×2×2 mesh, with the ions' part from the harmonic modes at Γ. One soft mode can dominate that part in a cell.", "known_error": "These weren't themselves checked against measurements. In 356 oxide cells both constants were a median 2% above those of a method in VASP, whose static constant erred by about 25% against measured oxides. That one was 1.6 to 1.8 times too high for five of nine films with much La or Zr, and only 0.4 to 0.6 of the four highest measured constants, those of Nb₂O₅, SrTa₂O₆, LaLuO₃ and a bismuth borate.", "electronic_dielectric_constant": 2.21, "static_dielectric_constant": 4.12, "mean_born_charges_e": {"Ge": 3.09, "O": -1.59, "Si": 3.24}}, "run_times": ["r²SCAN+rVV10 relaxation, perturbation theory with a field and Allen–Feldman sums in our DFT code (102 atoms): 1,219 s on 16 vCPUs (AMD EPYC)."]}